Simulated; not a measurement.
{"formula": "Eu5In2Sb6", "space_group": "Pbam", "property": "Mössbauer parameters", "of": {"nucleus": "121Sb"}, "method": {"name": "r²SCAN+rVV10", "program": "dft", "known_error": "In our tests its isomer shifts missed 16 measured ones by 0.5 mm/s on average, and its quadrupole couplings missed 83 measured ones of various elements, three of them Sb's, by 10% in the median."}, "notes": ["The parameters are for atoms at rest. Velocities are for the γ ray of 37.13 keV. The coupling is eQVzz, for the ground level's tabulated quadrupole moment Q of −543 mb (Stone, IAEA, INDC(NDS)-0833, 2021). A site's number counts its element's sites in the structure's order.", "The hyperfine field rests on the calculated magnetic order, leaves out its orbital and dipolar parts, and isn't given as a value. At Sb in Pd₂MnSb it was 15% too large (Phys. Rev. C 13, OSTI 7362589).", "The isomer shift is against InSb, from the density at the nucleus by a straight line that is fitted to the measured shifts of 16 sites. In our tests that line put InSb itself at +0.47 mm/s, and not at zero. How well it ranks similar crystals hasn't been tested.", "Spin–orbit coupling is left out, which can move the gradients at and beside Eu, In and Sb. In our tests it moved some heavy elements' by next to nothing, and Bi's in Bi₂Se₃ by over half.", "The gradients are those of the magnetic state, whose order, uneven filling of the orbitals or slight distortion can give a site a gradient or an asymmetry that the structure's symmetry forbids.", "Where the asymmetry is near 1, the signs and Vzz's axis say little.", "The remaining notes are on the crystal's structure and ground state.", "r²SCAN can make the volume of a compound of divalent Eu 5% too small."], "caution": "The crystal's structure or ground state is in some doubt; see the notes after the results.", "values": {"sites": {"Sb1": {"isomer_shift_mm_per_s": 0.4, "quadrupole_coupling_mm_per_s": 13.58, "Vzz_1e21_V_per_m2": -31.0, "asymmetry": 0.49, "Vzz_axis": "at 87° to its shortest bond (to In)", "contact_hyperfine_field_T": null}, "Sb2": {"isomer_shift_mm_per_s": 0.2, "quadrupole_coupling_mm_per_s": -13.1, "Vzz_1e21_V_per_m2": 29.9, "asymmetry": 0.96, "Vzz_axis": "towards a neighbouring Sb", "contact_hyperfine_field_T": null}, "Sb3": {"isomer_shift_mm_per_s": 0.97, "quadrupole_coupling_mm_per_s": -9.41, "Vzz_1e21_V_per_m2": 21.5, "asymmetry": 0.28, "Vzz_axis": "towards a neighbouring In", "contact_hyperfine_field_T": null}}, "mean_isomer_shift_mm_per_s": 0.52}, "structure": {"cell": {"a": 12.256, "b": 14.623, "c": 4.574}, "sites": [["Eu", "2a", 0, 0, 0], ["Eu", "4g", 0.0846, 0.2484, 0], ["Eu", "4g", 0.1683, 0.5196, 0], ["In", "4h", 0.1679, 0.7168, 0.5], ["Sb", "4g", 0.1685, 0.8314, 0], ["Sb", "4h", 0.0287, 0.4006, 0.5], ["Sb", "4h", 0.1525, 0.0923, 0.5]], "relaxed_in": "r²SCAN+rVV10", "starting_structure": "a measured one from the Crystallography Open Database"}, "ground_state": {"method": "r²SCAN+rVV10", "program": "dft", "energy_above_hull_meV_per_atom": 0, "magnetic_order": "ferromagnetic", "kind_of_order_is_decided_in_this_method": false}, "notes_on_the_results": {"notes": ["At Sb1 the calculation gives a contact hyperfine field of −17.1 T, counted as positive along the crystal's net spin moment.", "At Sb2 the calculation gives a contact hyperfine field of −10.2 T, counted as positive along the crystal's net spin moment.", "At Sb3 the calculation gives a contact hyperfine field of −23.4 T, counted as positive along the crystal's net spin moment.", "By Löwdin's projections, Sb1's valence shell holds 1.48 s and 3.62 p electrons, of which the p orbital along the axis of Vzz holds 1.41 electrons, and the two across it 1.11 each on average; Sb2's valence shell holds 1.51 s and 3.57 p electrons, of which the p orbital along the axis of Vzz holds 0.99 electrons, and the two across it 1.29 each on average; Sb3's valence shell holds 1.46 s and 3.77 p electrons, of which the p orbital along the axis of Vzz holds 1.11 electrons, and the two across it 1.33 each on average. These counts move charge from anions to cations, so they compare only between sites with like neighbours, and to about 0.03 electron. In our tests such counts followed large changes of a gradient, but not always those of about 10%. In a few test crystals an s electron was worth about −19 mm/s of shift, and a p electron +1.", "The remaining notes are on the crystal's structure and ground state.", "The magnetic order is undecided, since the lowest states are too close to rank with confidence.", "r²SCAN puts europium's filled 4f states too high, which often closes a gap, and then makes its magnetic order unreliable. In that functional the crystal's electrons nearly fill whole bands, so the real one may well be a semiconductor.", "Spin–orbit coupling takes the ground state's density of states at the Fermi level from 0.24 to 0.62 per eV per atom. So large a change may come from a sharp peak, and is then unreliable.", "r²SCAN+rVV10 can choose the wrong magnetic order in a metal."]}, "run_times": {"this_property": ["r²SCAN+rVV10 single point with electric field gradients, 2 runs (26 atoms, spin-polarised): 2.6 min (72 k-points) and 6.0 min (144 k-points) on 16 vCPUs (AMD EPYC).", "r²SCAN+rVV10 single point (26 atoms, 126 k-points, spin-polarised): 7.2 min on 16 vCPUs (Intel Xeon).", "Together these used 4.2 vCPU-hours."]}}